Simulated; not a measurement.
{"material": "β-Al₀.₇₅Ga₁.₂₅O₃/β-In₀.₂₅Ga₁.₇₅O₃ on β-Ga₂O₃(−201)", "family": "junctions of β-Ga₂O₃'s alloys", "design": {"substrate": "beta-Ga2O3", "face": "-201", "first": "beta-Al0.75Ga1.25O3", "second": "beta-In0.25Ga1.75O3"}, "junction": "β-Al₀.₇₅Ga₁.₂₅O₃/β-In₀.₂₅Ga₁.₇₅O₃ on β-Ga₂O₃(−201)", "structure": "β-gallia", "substrate": "β-Ga₂O₃", "face": "(−201)", "method": {"program": "dft", "version": "0.2.0 for most permittivities and relaxations of superlattices", "settings": "PAW at 520 eV. Each layer is relaxed in r²SCAN as a strained bulk crystal. Its band edges are those of a dielectric-dependent hybrid, which is PBE0 with its share of exact exchange set once to the inverse of the layer's electronic permittivity in r²SCAN. r²SCAN adds the shifts from a finer k-mesh and from spin–orbit coupling. The potentials at the atoms of an r²SCAN superlattice line up the two layers, whose middles are held while the interfaces relax, and the barriers are the mean of its two interfaces'."}, "check_against_measurements": {"summary": "The barrier for electrons was compared with 10 measured junctions of β-(Al,Ga)₂O₃ on β-Ga₂O₃ (Bhuiyan et al., 2020, 2021 and 2023; Wakabayashi et al., 2018), each a valence offset from photoemission plus measured gaps, with up to 52% Al, which was rounded to eighths. Its mean error was 0.07 eV in a value and 0.12 eV in a change between two junctions, but nine of the ten come from one laboratory and are uncertain by 0.15 to 0.2 eV, and four are on (100), which isn't offered here since its calculated value depends by up to 0.2 eV on where the alloy's cell is cut. The barrier for holes, on which the type of alignment rests, failed its check, and the face's effect, alloys with In or more Al, other substrates and the gaps are unchecked.", "properties": {"barrier for electrons": {"bar": "met", "least_change_taken_as_resolved": "0.2 eV"}}, "failed": {"barrier for holes": "an error in a change of 0.133 eV, against a bar of 0.06 and 0.125 for predicting no change"}}, "warnings": "An alloy is one small ordered cell, the interfaces are undoped, and the atoms don't vibrate. Whether a layer could be grown, or would relax its strain, separate or take another structure, is untested.", "definitions": "The barrier for electrons is the second layer's conduction edge less the first's, and that for holes is the first's valence edge less the second's. Of the four methods, the last is the result, and the only one that the check against measurements speaks of. The substrate only sets the lattice in the plane. Strain is positive under tension, against a lattice that in an alloy is interpolated linearly between calculated ones.", "barriers_from_the_first_layer_into_the_second_eV": {"r²SCAN": {"electrons": -0.544, "holes": -0.067}, "HSE06": {"electrons": -0.519, "holes": -0.075}, "dielectric-dependent hybrid": {"electrons": -0.618, "holes": -0.242}, "that hybrid with spin–orbit coupling": {"electrons": -0.618, "holes": -0.243}}, "calculated_alignment": "straddling (type I)", "layers": [{"material": "β-Al₀.₇₅Ga₁.₂₅O₃", "is_an_ordered_model_of_an_alloy": true, "strains_along_the_cell_vectors_in_the_plane_percent": [1.42, 1.6], "principal_strains_in_the_plane_percent": [1.42, 1.6], "strain_along_the_growth_percent": -1.12, "mean_bonds_A": {"Al–O": 1.952, "Ga–O": 2.003, "Ga–O in tetrahedra": 1.851}, "electronic_permittivity_r2scan": 3.48, "share_of_exact_exchange": 0.288, "orbitals_of_the_edges_r2scan": {"valence": {"O 2p": 0.984, "Ga 3d": 0.01}, "conduction": {"O 2s": 0.306, "O 2p": 0.051, "Al 3s": 0.138, "Ga 4s": 0.497, "Ga 4p": 0.007}}, "gap_eV": {"r²SCAN": 3.48, "HSE06": 4.606, "dielectric-dependent hybrid": 5.731, "that hybrid with spin–orbit coupling": 5.731}, "structure_before_relaxing_A": {"symbols": ["O", "O", "O", "O", "O", "O", "O", "O", "O", "O", "O", "O", "Al", "Al", "Al", "Ga", "Ga", "Ga", "Ga", "Ga"], "cell": [[14.736743, 0.0, 0.0], [0.0, 3.039, 0.0], [3.354943, 0.0, 4.591424]], "positions": [[3.277479, 0.0, 0.996339], [10.645851, 1.5195, 0.996339], [13.043268, 0.0, 1.010113], [5.674897, 1.5195, 1.010113], [8.198485, 0.0, 1.216727], [15.566856, 1.5195, 1.216727], [9.893202, 0.0, 3.374697], [2.52483, 1.5195, 3.374697], [5.048419, 0.0, 3.581311], [12.41679, 1.5195, 3.581311], [14.814208, 0.0, 3.595085], [7.445836, 1.5195, 3.595085], [5.030622, 0.0, 0.027549], [12.398994, 1.5195, 0.027549], [13.061064, 0.0, 4.563876], [5.692693, 1.5195, 4.563876], [14.70209, 0.0, 1.767698], [7.333718, 1.5195, 1.767698], [3.389597, 0.0, 2.823726], [10.757969, 1.5195, 2.823726]]}, "structure_after_relaxing_A": {"symbols": ["O", "O", "O", "O", "O", "O", "O", "O", "O", "O", "O", "O", "Al", "Al", "Al", "Ga", "Ga", "Ga", "Ga", "Ga"], "cell": [[14.736743, 0.0, 0.0], [0.0, 3.039, 0.0], [3.445136, 0.0, 4.581232]], "positions": [[3.366894, 0.0, 0.989491], [10.685802, 1.5195, 0.977762], [13.026165, -0.0, 0.95332], [5.727219, 1.5195, 0.944212], [8.285823, -0.0, 1.168453], [15.57376, 1.5195, 1.206812], [9.942238, 0.0, 3.404323], [2.515341, 1.5195, 3.410379], [5.099283, 0.0, 3.573707], [12.503908, 1.5195, 3.625281], [14.843493, 0.0, 3.618085], [7.559053, 1.5195, 3.590447], [5.052019, 0.0, 0.01432], [12.354915, 1.5195, 0.018298], [13.170861, 0.0, 4.571819], [5.798531, 1.5195, 4.563366], [14.681985, -0.0, 1.752213], [7.394393, 1.5195, 1.723624], [3.406225, 0.0, 2.856964], [10.83089, 1.5195, 2.849446]]}}, {"material": "β-In₀.₂₅Ga₁.₇₅O₃", "is_an_ordered_model_of_an_alloy": true, "strains_along_the_cell_vectors_in_the_plane_percent": [-1.73, -1.52], "principal_strains_in_the_plane_percent": [-1.73, -1.52], "strain_along_the_growth_percent": 1.47, "mean_bonds_A": {"In–O": 2.131, "Ga–O": 1.998, "Ga–O in tetrahedra": 1.841}, "electronic_permittivity_r2scan": 3.8, "share_of_exact_exchange": 0.263, "orbitals_of_the_edges_r2scan": {"valence": {"O 2p": 0.982, "Ga 4p": 0.005, "Ga 3d": 0.007}, "conduction": {"O 2s": 0.312, "O 2p": 0.015, "In 5s": 0.106, "Ga 4s": 0.551, "Ga 4p": 0.015}}, "gap_eV": {"r²SCAN": 2.869, "HSE06": 4.012, "dielectric-dependent hybrid": 4.871, "that hybrid with spin–orbit coupling": 4.871}, "structure_before_relaxing_A": {"symbols": ["O", "O", "O", "O", "O", "O", "O", "O", "O", "O", "O", "O", "In", "Ga", "Ga", "Ga", "Ga", "Ga", "Ga", "Ga"], "cell": [[14.736743, 0.0, 0.0], [0.0, 3.039, 0.0], [3.49554, 0.0, 4.776452]], "positions": [[3.307989, 0.0, 1.03649], [10.67636, 1.5195, 1.03649], [13.0742, 0.0, 1.050819], [5.705828, 1.5195, 1.050819], [8.235743, 0.0, 1.26576], [15.604115, 1.5195, 1.26576], [9.99654, 0.0, 3.510692], [2.628169, 1.5195, 3.510692], [5.158084, 0.0, 3.725632], [12.526455, 1.5195, 3.725632], [14.924294, 0.0, 3.739962], [7.555923, 1.5195, 3.739962], [5.031466, 0.0, 0.028659], [12.399838, 1.5195, 0.028659], [13.200817, 0.0, 4.747793], [5.832445, 1.5195, 4.747793], [14.756219, 0.0, 1.838934], [7.387848, 1.5195, 1.838934], [3.476064, 0.0, 2.937518], [10.844436, 1.5195, 2.937518]]}, "structure_after_relaxing_A": {"symbols": ["O", "O", "O", "O", "O", "O", "O", "O", "O", "O", "O", "O", "In", "Ga", "Ga", "Ga", "Ga", "Ga", "Ga", "Ga"], "cell": [[14.736743, 0.0, 0.0], [0.0, 3.039, 0.0], [3.434852, 0.0, 4.799467]], "positions": [[3.158872, 0.0, 1.077768], [10.693523, 1.5195, 0.992275], [13.031119, 0.0, 1.060572], [5.746108, 1.5195, 1.242337], [8.277822, -0.0, 1.256624], [15.507452, 1.5195, 1.295759], [10.113248, -0.0, 3.423525], [2.555837, 1.5195, 3.535228], [5.003913, 0.0, 3.806864], [12.551411, 1.5195, 3.733213], [14.893311, -0.0, 3.752613], [7.410018, 1.5195, 3.72015], [5.070134, -0.0, 0.001222], [12.417858, 1.5195, -0.011127], [13.17319, 0.0, 4.773015], [5.647355, 1.5195, 4.807818], [14.676385, 0.0, 1.891449], [7.440433, 1.5195, 1.869412], [3.389092, -0.0, 2.931362], [10.958874, 1.5195, 2.834595]]}}], "superlattice": {"thicknesses_A": {"β-Al₀.₇₅Ga₁.₂₅O₃": 13.7, "β-In₀.₂₅Ga₁.₇₅O₃": 14.4}, "atoms_held": [1, 4, 7, 10, 13, 16, 19, 22, 25, 28, 31, 34, 37, 40, 43, 46, 49, 52, 55, 58, 61, 64, 67, 70, 73, 76, 79, 82, 85, 88, 91, 94, 97, 100, 103, 106, 109, 112, 115, 118], "structure_before_relaxing_A": {"symbols": ["O", "O", "O", "O", "O", "O", "O", "O", "O", "O", "O", "O", "O", "O", "O", "O", "O", "O", "O", "O", "O", "O", "O", "O", "O", "O", "O", "O", "O", "O", "O", "O", "O", "O", "O", "O", "Al", "Al", "Al", "Al", "Al", "Al", "Al", "Al", "Al", "Ga", "Ga", "Ga", "Ga", "Ga", "Ga", "Ga", "Ga", "Ga", "Ga", "Ga", "Ga", "Ga", "Ga", "Ga", "O", "O", "O", "O", "O", "O", "O", "O", "O", "O", "O", "O", "O", "O", "O", "O", "O", "O", "O", "O", "O", "O", "O", "O", "O", "O", "O", "O", "O", "O", "O", "O", "O", "O", "O", "O", "In", "In", "In", "Ga", "Ga", "Ga", "Ga", "Ga", "Ga", "Ga", "Ga", "Ga", "Ga", "Ga", "Ga", "Ga", "Ga", "Ga", "Ga", "Ga", "Ga", "Ga", "Ga", "Ga"], "cell": [[14.736743, 0.0, 0.0], [0.0, 3.039, 0.0], [5.903221, 0.0, 28.142097]], "positions": [[3.366894, 0.0, 0.989491], [6.81203, 0.0, 5.570723], [10.257166, 0.0, 10.151955], [10.685802, 1.5195, 0.977762], [14.130938, 1.5195, 5.558994], [2.839331, 1.5195, 10.140226], [13.026165, 0.0, 0.95332], [1.734558, 0.0, 5.534552], [5.179694, 0.0, 10.115784], [5.727219, 1.5195, 0.944212], [9.172355, 1.5195, 5.525444], [12.617491, 1.5195, 10.106676], [8.285823, 0.0, 1.168453], [11.730959, 0.0, 5.749685], [15.176095, 0.0, 10.330917], [0.837017, 1.5195, 1.206812], [4.282153, 1.5195, 5.788044], [7.727289, 1.5195, 10.369276], [9.942238, 0.0, 3.404323], [13.387374, 0.0, 7.985555], [16.83251, 0.0, 12.566787], [2.515341, 1.5195, 3.410379], [5.960477, 1.5195, 7.991611], [9.405613, 1.5195, 12.572843], [5.099283, 0.0, 3.573707], [8.544419, 0.0, 8.154939], [11.989555, 0.0, 12.736171], [12.503908, 1.5195, 3.625281], [15.949044, 1.5195, 8.206513], [4.657437, 1.5195, 12.787745], [14.843493, 0.0, 3.618085], [3.551886, 0.0, 8.199317], [6.997022, 0.0, 12.780549], [7.559053, 1.5195, 3.590447], [11.004189, 1.5195, 8.171679], [14.449325, 1.5195, 12.752911], [5.052019, 0.0, 0.01432], [8.497155, 0.0, 4.595552], [11.942291, 0.0, 9.176784], [12.354915, 1.5195, 0.018298], [1.063308, 1.5195, 4.59953], [4.508444, 1.5195, 9.180762], [13.170861, 0.0, 4.571819], [16.615997, 0.0, 9.153051], [5.32439, 0.0, 13.734283], [5.798531, 1.5195, 4.563366], [9.243667, 1.5195, 9.144598], [12.688803, 1.5195, 13.72583], [14.681985, 0.0, 1.752213], [3.390378, 0.0, 6.333445], [6.835514, 0.0, 10.914677], [7.394393, 1.5195, 1.723624], [10.839529, 1.5195, 6.304856], [14.284665, 1.5195, 10.886088], [3.406225, 0.0, 2.856964], [6.851361, 0.0, 7.438196], [10.296497, 0.0, 12.019428], [10.83089, 1.5195, 2.849446], [14.276026, 1.5195, 7.430678], [2.984419, 1.5195, 12.01191], [13.49428, 0.0, 14.821464], [16.929132, 0.0, 19.620931], [5.627241, 0.0, 24.420398], [6.292188, 1.5195, 14.735971], [9.72704, 1.5195, 19.535438], [13.161892, 1.5195, 24.334905], [8.629784, 0.0, 14.804268], [12.064636, 0.0, 19.603735], [15.499488, 0.0, 24.403202], [16.081516, 1.5195, 14.986033], [4.779625, 1.5195, 19.7855], [8.214477, 1.5195, 24.584967], [3.876487, 0.0, 15.00032], [7.311339, 0.0, 19.799787], [10.746191, 0.0, 24.599254], [11.106117, 1.5195, 15.039455], [14.540969, 1.5195, 19.838922], [17.975821, 1.5195, 24.638389], [5.711913, 0.0, 17.167221], [9.146765, 0.0, 21.966688], [12.581617, 0.0, 26.766155], [12.891245, 1.5195, 17.278924], [16.326097, 1.5195, 22.078391], [19.760949, 1.5195, 26.877858], [15.339321, 0.0, 17.55056], [18.774173, 0.0, 22.350027], [7.472282, 0.0, 27.149494], [8.150076, 1.5195, 17.476909], [11.584928, 1.5195, 22.276376], [15.01978, 1.5195, 27.075843], [10.491976, 0.0, 17.496309], [13.926828, 0.0, 22.295776], [17.36168, 0.0, 27.095243], [17.745426, 1.5195, 17.463846], [6.443535, 1.5195, 22.263313], [9.878387, 1.5195, 27.06278], [15.405542, 0.0, 13.744918], [4.103651, 0.0, 18.544385], [7.538503, 0.0, 23.343852], [8.016523, 1.5195, 13.732569], [11.451375, 1.5195, 18.532036], [14.886227, 1.5195, 23.331503], [8.771855, 0.0, 18.516711], [12.206707, 0.0, 23.316178], [15.641559, 0.0, 28.115645], [15.982763, 1.5195, 18.551514], [19.417615, 1.5195, 23.350981], [2.212503, 1.5195, 0.008351], [10.27505, 0.0, 15.635145], [13.709902, 0.0, 20.434612], [17.144754, 0.0, 25.234079], [17.775841, 1.5195, 15.613108], [6.47395, 1.5195, 20.412575], [9.908802, 1.5195, 25.212042], [13.7245, 0.0, 16.675058], [17.159352, 0.0, 21.474525], [5.857461, 0.0, 26.273992], [6.557539, 1.5195, 16.578291], [9.992391, 1.5195, 21.377758], [13.427243, 1.5195, 26.177225]]}, "structure_after_relaxing_A": {"symbols": ["O", "O", "O", "O", "O", "O", "O", "O", "O", "O", "O", "O", "O", "O", "O", "O", "O", "O", "O", "O", "O", "O", "O", "O", "O", "O", "O", "O", "O", "O", "O", "O", "O", "O", "O", "O", "Al", "Al", "Al", "Al", "Al", "Al", "Al", "Al", "Al", "Ga", "Ga", "Ga", "Ga", "Ga", "Ga", "Ga", "Ga", "Ga", "Ga", "Ga", "Ga", "Ga", "Ga", "Ga", "O", "O", "O", "O", "O", "O", "O", "O", "O", "O", "O", "O", "O", "O", "O", "O", "O", "O", "O", "O", "O", "O", "O", "O", "O", "O", "O", "O", "O", "O", "O", "O", "O", "O", "O", "O", "In", "In", "In", "Ga", "Ga", "Ga", "Ga", "Ga", "Ga", "Ga", "Ga", "Ga", "Ga", "Ga", "Ga", "Ga", "Ga", "Ga", "Ga", "Ga", "Ga", "Ga", "Ga", "Ga"], "cell": [[14.736743, 0.0, 0.0], [0.0, 3.039, 0.0], [5.903221, 0.0, 28.142097]], "positions": [[3.355321, -0.0, 0.936912], [6.81203, 0.0, 5.570723], [10.252737, -0.0, 10.138396], [10.724078, 1.5195, 0.94682], [14.130938, 1.5195, 5.558994], [2.850795, 1.5195, 10.09813], [13.047411, -0.0, 0.904547], [1.734558, 0.0, 5.534552], [5.165643, 0.0, 10.131225], [5.714945, 1.5195, 0.895048], [9.172355, 1.5195, 5.525444], [12.590817, 1.5195, 10.0932], [8.232224, -0.0, 1.162634], [11.730959, 0.0, 5.749685], [15.179644, 0.0, 10.350108], [0.84992, 1.5195, 1.191508], [4.282153, 1.5195, 5.788044], [7.720383, 1.5195, 10.370571], [9.936241, -0.0, 3.386302], [13.387374, 0.0, 7.985555], [17.042736, -0.0, 12.485147], [2.518947, 1.5195, 3.399798], [5.960477, 1.5195, 7.991611], [9.443615, 1.5195, 12.550124], [5.088153, -0.0, 3.555145], [8.544419, 0.0, 8.154939], [11.936273, 0.0, 12.806215], [12.494162, 1.5195, 3.619957], [15.949044, 1.5195, 8.206513], [4.743121, 1.5195, 12.830863], [14.839918, -0.0, 3.606497], [3.551886, 0.0, 8.199317], [7.00078, 0.0, 12.789676], [7.548246, 1.5195, 3.588321], [11.004189, 1.5195, 8.171679], [14.279667, 1.5195, 12.710521], [5.045977, -0.0, -0.036896], [8.497155, 0.0, 4.595552], [11.927832, -0.0, 9.154999], [12.385071, 1.5195, -0.04173], [1.063308, 1.5195, 4.59953], [4.506299, 1.5195, 9.152857], [13.167484, -0.0, 4.555819], [16.615997, 0.0, 9.153051], [5.359259, 0.0, 13.794466], [5.788088, 1.5195, 4.548299], [9.243667, 1.5195, 9.144598], [12.571769, 1.5195, 13.821107], [14.692077, -0.0, 1.72544], [3.390378, 0.0, 6.333445], [6.831474, 0.0, 10.928108], [7.356267, 1.5195, 1.719522], [10.839529, 1.5195, 6.304856], [14.252697, 1.5195, 10.85322], [3.394457, -0.0, 2.808655], [6.851361, 0.0, 7.438196], [10.310087, -0.0, 11.998179], [10.827519, 1.5195, 2.820335], [14.276026, 1.5195, 7.430678], [3.1573, 1.5195, 11.933356], [13.502008, 0.0, 14.872347], [16.929132, 0.0, 19.620931], [5.631201, 0.0, 24.433029], [6.263068, 1.5195, 14.774714], [9.72704, 1.5195, 19.535438], [13.146702, 1.5195, 24.384825], [8.616222, 0.0, 14.849901], [12.064636, 0.0, 19.603735], [15.517112, -0.0, 24.384153], [16.111302, 1.5195, 15.002876], [4.779625, 1.5195, 19.7855], [8.249113, 1.5195, 24.595121], [3.940713, 0.0, 15.012091], [7.311339, 0.0, 19.799787], [10.745727, -0.0, 24.584492], [11.095164, 1.5195, 15.058461], [14.540969, 1.5195, 19.838922], [17.984323, 1.5195, 24.640745], [5.729274, 0.0, 17.199059], [9.146765, 0.0, 21.966688], [12.377906, 0.0, 26.860856], [12.892789, 1.5195, 17.293105], [16.326097, 1.5195, 22.078391], [19.715086, 1.5195, 26.899157], [15.35515, 0.0, 17.563311], [18.774173, 0.0, 22.350027], [7.51298, -0.0, 27.084764], [8.169295, 1.5195, 17.480344], [11.584928, 1.5195, 22.276376], [14.92947, 1.5195, 27.045839], [10.499219, 0.0, 17.509598], [13.926828, 0.0, 22.295776], [17.356645, -0.0, 27.091494], [17.758155, 1.5195, 17.459003], [6.443535, 1.5195, 22.263313], [10.028466, 1.5195, 27.102715], [15.396168, 0.0, 13.781557], [4.103651, 0.0, 18.544385], [7.548525, 0.0, 23.365336], [7.990008, 1.5195, 13.795543], [11.451375, 1.5195, 18.532036], [14.884621, 1.5195, 23.357039], [8.775301, 0.0, 18.53359], [12.206707, 0.0, 23.316178], [15.612087, -0.0, 28.063034], [15.995274, 1.5195, 18.565851], [19.417615, 1.5195, 23.350981], [2.322194, 1.5195, -0.09097], [10.268335, 0.0, 15.663905], [13.709902, 0.0, 20.434612], [17.14905, -0.0, 25.224706], [17.815286, 1.5195, 15.607643], [6.47395, 1.5195, 20.412575], [9.944024, 1.5195, 25.240529], [13.736652, 0.0, 16.720615], [17.159352, 0.0, 21.474525], [5.833125, 0.0, 26.296504], [6.565271, 1.5195, 16.611193], [9.992391, 1.5195, 21.377758], [13.256902, 1.5195, 26.263372]]}}, "run_times": ["r²SCAN relaxation of a strained layer in the DFT code, 2 runs (20 atoms): 43 to 46 s each on 16 vCPUs (AMD EPYC, Intel Xeon).", "r²SCAN bands and permittivity of a strained layer in the DFT code, 2 runs (20 atoms): 166 to 186 s each on 16 vCPUs (AMD EPYC).", "r²SCAN, HSE06, dielectric-dependent hybrid and spin–orbit levels of a strained layer in the DFT code, 2 runs (20 atoms): 38 to 80 s each on 16 vCPUs (AMD EPYC).", "r²SCAN relaxation of the superlattice (120 atoms): 81 s on 16 vCPUs (AMD EPYC)."]}